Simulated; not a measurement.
{"material": "amorphous SiO₂/largely crystalline HfO₂ with an oxide layer of 50% Mo and 50% Ta", "family": "dipole layers between amorphous silica and largely crystalline hafnia", "design": {"dopant": "Mo", "codopant": "Ta", "share": 50}, "added_cations_1e14_per_cm2": {"Mo": 3.63, "Ta": 3.63}, "method": "Learned potentials made this structure. NEP89 quenched the two films, and PET-MAD relaxed them, and then, with every mass set to 25 u, melted the middle of the stack at 5000 K, held it at 3200 K for 4.5 ps, cooled it to 1400 K in 9 ps and then to 100 K, and relaxed it. r²SCAN at 500 eV (PAW, Γ point, dipole correction) then relaxed it for up to 12 steps, towards 0.12 eV/Å. Atoms tagged 0 stayed where the potentials put them, and those tagged 2 moved as one body. The undoped stacks' and crystalline oxides' values were calculated beforehand in the DFT code, with the same PAW files. A threshold shift is the vacuum step of a blank, which is the same stack with a layer of HfO₂, less this stack's.", "check_against_measurements": "This method missed its check: for six elements, differences between mean shifts were 0.32 V off, where 0.25 was allowed and predicting no change gives 0.44. That supports a large change's direction, and not its size. The other quantities are unchecked. No measured shift was compared for Mo.", "limits": "There is no silicon channel, gate metal or fixed charge, and the layer was put at the interface by hand. The potentials have no explicit long-range electrostatics. PET-MAD's energies favour large dipoles more than r²SCAN's do, so it probably exaggerates differences between layers. The slab's free faces can set its gap. The melt's height is fixed by an assumed volume for each oxide, which the added thickness mostly repeats.", "note": "This is one small glass. Its step scatters from glass to glass by 0.6 to 1.2 V, depending on the layer, so only the mean of many is a prediction. A state's shares are as the DFT code divides it among the atoms, and another division would give other shares.", "zero_of_the_shifts": "The blank only adds HfO₂ to HfO₂, which should shift nothing, yet its vacuum step lies 0.26 ± 0.05 V from that of the stack with no layer, for an unknown cause. So the zero of these shifts is unsure by about that much, and those from the blank were mostly more negative than the measured ones.", "threshold_shift_of_all_cells_V": {"mean": -0.344, "standard_error": 0.074, "cells": 125, "mean_from_the_stack_with_no_layer": -0.078}, "r2SCAN": {"vacuum_step_hafnia_less_silica_eV": -1.886, "slab_gap_eV": 2.837, "highest_filled_state_shares": {"Si": 0.0, "O": 0.96, "Hf": 0.02, "Mo": 0.0, "Ta": 0.01}, "lowest_empty_state_shares": {"Si": 0.0, "O": 0.36, "Hf": 0.01, "Mo": 0.59, "Ta": 0.03}, "threshold_shift_V": 0.36, "largest_force_left_eV_per_angstrom": 0.106, "dopants": {"Mo": {"effective_coordination_number": 3.81, "oxygen_bond_angstrom": 1.785, "share_of_its_oxygens_on_Si": 0.06, "share_of_its_oxygens_on_Hf": 0.44}, "Ta": {"effective_coordination_number": 5.11, "oxygen_bond_angstrom": 1.949, "share_of_its_oxygens_on_Si": 0.0, "share_of_its_oxygens_on_Hf": 0.81}}, "Si_O_Si_bridges": 47, "oxygens_on_one_Si": 2, "O_O_bonds": 0}, "structure_from_the_learned_potentials": {"cell_angstrom": [10.5, 10.5, 31.0], "elements": "Si Si O O Si O Si O Si Si O O O O O O Si O O Si O O Si O O O O O Si O O O O Si O O Si Si O O Si O Si Si O O Si Si O O O O O O Si O O O O O O O Si O O Si O Si Si O O Si O O O Hf Hf O Hf Hf O Hf Hf O O O O O O Hf O O O O O O O O O Hf Hf O O O Hf Hf O O O Hf O O O O Hf O Hf O O Hf Hf O Hf Hf Hf Hf O O O O O Hf O Hf O O O O O Hf O O O Hf O O O Mo O Mo O O O O Mo Ta Ta O Mo O O Ta O O Ta O O O O O O O O O", "tags": "101011110001111000100001101100000001100111100011101010011100011000010001112212221112122122111221222121121112122221211122121121211122221121211122111111111111111111111111111111", "positions_angstrom": [[1.034, 4.203, 12.143], [3.743, 7.962, 6.494], [9.651, 7.804, 13.301], [6.683, 7.696, 8.389], [9.34, 6.488, 12.332], [1.251, 7.81, 9.831], [6.585, 9.895, 12.251], [2.713, 5.621, 9.534], [7.82, 4.75, 7.547], [2.595, 2.684, 7.823], [5.491, 1.182, 6.66], [2.832, 1.068, 13.044], [5.126, 5.723, 12.839], [7.373, 1.875, 18.007], [6.118, 9.889, 10.684], [7.615, 5.301, 9.065], [2.109, 6.927, 8.803], [10.08, 1.79, 8.66], [6.166, 6.819, 10.766], [6.416, 6.373, 9.273], [4.412, 10.348, 8.622], [3.906, 3.559, 8.142], [4.159, 0.345, 7.086], [8.157, 10.453, 12.289], [6.414, 8.341, 12.82], [9.396, 4.462, 7.384], [4.589, 3.015, 12.938], [4.316, 1.263, 10.906], [6.806, 7.455, 6.777], [1.114, 6.364, 7.671], [6.284, 1.548, 9.157], [2.072, 2.208, 9.26], [2.573, 7.153, 5.642], [4.028, 4.717, 9.263], [5.128, 5.672, 8.61], [0.626, 3.778, 10.602], [10.157, 8.136, 9.913], [6.64, 1.864, 7.591], [7.368, 5.939, 6.522], [2.582, 4.735, 12.342], [1.332, 1.428, 13.611], [10.45, 5.345, 12.584], [9.737, 0.15, 11.834], [9.496, 8.738, 6.849], [3.752, 9.564, 6.194], [1.523, 3.654, 7.15], [4.329, 1.44, 12.527], [0.529, 2.304, 9.885], [4.562, 4.228, 10.694], [0.493, 5.216, 5.454], [7.802, 6.08, 12.698], [6.892, 3.44, 7.314], [1.327, 1.494, 15.192], [9.544, 8.254, 8.41], [1.056, 6.641, 6.079], [9.406, 6.99, 10.787], [10.037, 9.482, 10.766], [10.273, 1.464, 11.05], [3.296, 7.754, 8.058], [2.926, 1.389, 6.933], [8.011, 1.134, 7.194], [0.221, 0.243, 13.149], [4.2, 4.458, 12.265], [10.473, 7.84, 5.897], [5.292, 7.533, 6.161], [9.605, 1.288, 7.166], [10.063, 10.273, 6.784], [5.266, 0.492, 9.85], [0.107, 3.94, 6.446], [7.954, 8.522, 6.307], [10.096, 2.412, 6.057], [6.341, 6.747, 12.358], [8.082, 7.529, 20.1], [0.566, 7.69, 20.0], [1.969, 4.011, 23.729], [8.689, 0.51, 25.111], [7.227, 2.19, 20.05], [4.688, 7.516, 23.536], [3.442, 0.512, 25.12], [6.103, 2.262, 24.01], [3.042, 7.671, 19.714], [1.206, 0.7, 16.978], [7.212, 9.39, 20.147], [9.94, 4.014, 23.525], [3.565, 3.579, 19.616], [9.939, 0.513, 23.529], [4.738, 2.265, 25.487], [5.791, 9.176, 21.724], [4.688, 0.516, 23.533], [0.856, 5.762, 24.011], [8.521, 5.535, 21.403], [0.992, 4.013, 20.158], [8.578, 2.357, 21.63], [9.937, 7.513, 23.526], [1.968, 7.514, 23.731], [5.858, 2.212, 21.801], [9.986, 2.265, 25.485], [7.546, 9.263, 25.535], [7.546, 5.758, 25.54], [4.336, 7.501, 21.425], [6.103, 9.262, 24.013], [6.23, 4.066, 20.057], [0.611, 2.239, 21.901], [2.296, 2.262, 25.546], [9.67, 7.565, 21.46], [9.748, 0.553, 21.484], [9.39, 7.294, 16.111], [2.297, 9.263, 25.545], [0.574, 9.28, 21.855], [3.441, 7.512, 25.122], [7.218, 0.512, 23.719], [4.688, 4.02, 23.535], [1.968, 0.512, 23.732], [3.236, 9.278, 21.566], [0.856, 2.262, 24.014], [4.588, 2.256, 17.616], [4.231, 7.041, 18.072], [3.239, 0.425, 19.654], [9.988, 9.258, 25.485], [8.692, 7.509, 25.112], [9.903, 3.929, 21.431], [7.545, 2.26, 25.534], [4.476, 0.491, 21.353], [1.983, 2.228, 20.081], [0.855, 9.261, 24.014], [1.679, 5.932, 19.965], [7.218, 4.012, 23.72], [8.964, 3.509, 19.452], [8.564, 9.306, 21.728], [5.555, 7.057, 19.763], [7.215, 7.51, 23.727], [3.441, 4.012, 25.122], [9.987, 5.76, 25.482], [8.691, 4.01, 25.11], [8.406, 0.506, 19.988], [2.742, 5.618, 18.27], [4.738, 5.763, 25.497], [3.296, 5.691, 21.341], [2.295, 5.763, 25.542], [4.538, 3.919, 21.363], [0.884, 2.889, 13.063], [0.021, 5.657, 18.421], [4.74, 9.265, 25.491], [6.101, 5.76, 24.018], [3.194, 10.35, 16.447], [1.537, 9.469, 18.226], [2.989, 3.951, 16.12], [9.783, 8.503, 15.02], [7.676, 9.405, 18.141], [2.533, 8.399, 15.224], [0.812, 9.398, 15.614], [5.835, 5.82, 21.889], [0.706, 0.536, 20.058], [8.532, 9.716, 15.288], [3.778, 3.903, 17.598], [4.601, 0.233, 17.584], [7.03, 5.849, 20.233], [1.466, 7.117, 14.802], [9.145, 4.669, 18.013], [9.271, 3.976, 16.483], [9.737, 0.735, 17.115], [7.898, 0.355, 17.074], [6.011, 0.237, 16.386], [3.342, 2.206, 21.66], [1.783, 9.356, 20.047], [5.842, 0.564, 19.796], [5.566, 0.448, 13.017], [7.609, 5.61, 18.337], [5.06, 5.184, 17.506], [1.846, 2.238, 18.053], [3.831, 7.574, 16.201], [4.865, 9.013, 18.268], [3.225, 8.876, 13.769], [0.505, 5.841, 21.859]]}, "structure_after_r2SCAN": {"cell_angstrom": [10.5, 10.5, 31.0], "elements": "Si Si O O Si O Si O Si Si O O O O O O Si O O Si O O Si O O O O O Si O O O O Si O O Si Si O O Si O Si Si O O Si Si O O O O O O Si O O O O O O O Si O O Si O Si Si O O Si O O O Hf Hf O Hf Hf O Hf Hf O O O O O O Hf O O O O O O O O O Hf Hf O O O Hf Hf O O O Hf O O O O Hf O Hf O O Hf Hf O Hf Hf Hf Hf O O O O O Hf O Hf O O O O O Hf O O O Hf O O O Mo O Mo O O O O Mo Ta Ta O Mo O O Ta O O Ta O O O O O O O O O", "tags": "101011110001111000100001101100000001100111100011101010011100011000010001112212221112122122111221222121121112122221211122121121211122221121211122111111111111111111111111111111", "positions_angstrom": [[1.06, 4.052, 12.213], [3.743, 7.962, 6.494], [9.754, 7.6, 13.224], [6.683, 7.696, 8.389], [9.365, 6.315, 12.256], [1.261, 7.821, 9.825], [6.635, 9.844, 12.249], [2.709, 5.617, 9.537], [7.82, 4.75, 7.547], [2.595, 2.684, 7.823], [5.491, 1.182, 6.66], [2.903, 0.926, 13.077], [5.145, 5.663, 12.838], [7.736, 1.266, 17.985], [6.172, 9.875, 10.678], [7.615, 5.301, 9.065], [2.109, 6.927, 8.803], [10.08, 1.79, 8.66], [6.149, 6.807, 10.764], [6.416, 6.373, 9.273], [4.412, 10.348, 8.622], [3.906, 3.559, 8.142], [4.159, 0.345, 7.086], [8.191, 10.422, 12.347], [6.485, 8.283, 12.806], [9.396, 4.462, 7.384], [4.614, 2.946, 12.93], [4.336, 1.208, 10.917], [6.806, 7.455, 6.777], [1.114, 6.364, 7.671], [6.284, 1.548, 9.157], [2.072, 2.208, 9.26], [2.573, 7.153, 5.642], [4.028, 4.717, 9.263], [5.128, 5.672, 8.61], [0.63, 3.662, 10.678], [10.154, 8.057, 9.906], [6.64, 1.864, 7.591], [7.368, 5.939, 6.522], [2.592, 4.633, 12.385], [1.407, 1.26, 13.664], [10.424, 5.155, 12.621], [9.772, 0.047, 11.871], [9.496, 8.738, 6.849], [3.752, 9.564, 6.194], [1.523, 3.654, 7.15], [4.371, 1.366, 12.536], [0.543, 2.228, 9.898], [4.551, 4.199, 10.691], [0.493, 5.216, 5.454], [7.812, 5.978, 12.624], [6.892, 3.44, 7.314], [1.457, 1.198, 15.257], [9.544, 8.254, 8.41], [1.056, 6.641, 6.079], [9.477, 6.812, 10.714], [9.96, 9.334, 10.838], [10.344, 1.312, 11.036], [3.296, 7.754, 8.058], [2.926, 1.389, 6.933], [8.011, 1.134, 7.194], [0.295, 0.113, 13.156], [4.216, 4.392, 12.268], [10.473, 7.84, 5.897], [5.292, 7.533, 6.161], [9.605, 1.288, 7.166], [10.063, 10.273, 6.784], [5.293, 0.466, 9.847], [0.107, 3.94, 6.446], [7.954, 8.522, 6.307], [10.096, 2.412, 6.057], [6.361, 6.691, 12.343], [8.467, 6.865, 20.09], [0.936, 7.04, 19.963], [2.362, 3.332, 23.712], [9.082, -0.169, 25.094], [7.623, 1.52, 20.014], [5.08, 6.837, 23.518], [3.835, -0.166, 25.103], [6.496, 1.583, 23.993], [3.407, 6.982, 19.679], [1.568, 0.228, 16.954], [7.619, 8.721, 20.144], [10.332, 3.336, 23.508], [4.018, 2.89, 19.63], [10.331, -0.166, 23.511], [5.131, 1.587, 25.47], [6.192, 8.507, 21.708], [5.081, -0.163, 23.516], [1.248, 5.084, 23.993], [8.916, 4.857, 21.356], [1.412, 3.348, 20.181], [8.972, 1.693, 21.614], [10.33, 6.835, 23.508], [2.361, 6.836, 23.713], [6.261, 1.51, 21.764], [10.379, 1.586, 25.468], [7.939, 8.584, 25.517], [7.938, 5.079, 25.522], [4.72, 6.827, 21.398], [6.496, 8.584, 23.995], [6.651, 3.398, 20.055], [1.006, 1.571, 21.894], [2.688, 1.584, 25.529], [10.064, 6.896, 21.441], [10.148, -0.109, 21.468], [9.782, 6.769, 15.992], [2.689, 8.584, 25.528], [0.972, 8.607, 21.836], [3.833, 6.834, 25.105], [7.61, -0.167, 23.702], [5.081, 3.341, 23.518], [2.361, -0.166, 23.715], [3.637, 8.606, 21.516], [1.248, 1.583, 23.997], [4.929, 1.601, 17.574], [4.547, 6.35, 18.022], [3.65, -0.221, 19.626], [10.38, 8.58, 25.468], [9.084, 6.83, 25.094], [10.292, 3.254, 21.414], [7.937, 1.581, 25.516], [4.877, -0.185, 21.33], [2.407, 1.573, 20.107], [1.247, 8.583, 23.996], [2.049, 5.27, 19.962], [7.611, 3.334, 23.703], [9.408, 2.794, 19.42], [8.967, 8.639, 21.714], [5.918, 6.396, 19.714], [7.607, 6.832, 23.71], [3.833, 3.333, 25.104], [10.38, 5.081, 25.465], [9.084, 3.331, 25.092], [8.798, -0.158, 19.978], [3.094, 4.886, 18.267], [5.13, 5.084, 25.48], [3.695, 5.022, 21.319], [2.688, 5.084, 25.524], [4.956, 3.244, 21.348], [0.957, 2.741, 13.156], [0.392, 4.982, 18.436], [5.132, 8.586, 25.474], [6.494, 5.081, 24.001], [3.542, 9.785, 16.4], [1.918, 8.878, 18.195], [3.377, 3.272, 16.056], [10.218, 8.009, 14.96], [8.063, 8.735, 18.135], [2.857, 8.061, 15.206], [1.183, 9.075, 15.605], [6.236, 5.171, 21.863], [1.118, -0.109, 20.064], [9.016, 9.286, 15.376], [4.118, 3.232, 17.556], [5.0, -0.424, 17.578], [7.409, 5.198, 20.197], [1.572, 7.03, 14.507], [9.535, 3.976, 18.002], [9.671, 3.35, 16.445], [10.153, 0.151, 17.36], [8.344, -0.287, 17.113], [6.419, -0.419, 16.426], [3.742, 1.526, 21.683], [2.163, 8.696, 19.989], [6.222, -0.137, 19.732], [5.608, 0.383, 13.023], [8.002, 4.917, 18.322], [5.396, 4.538, 17.457], [2.288, 1.709, 18.07], [3.842, 6.935, 16.22], [5.16, 8.306, 18.134], [3.75, 8.514, 13.868], [0.896, 5.19, 21.836]]}, "run_times": ["melt and quench of 2 cells with the learned potential PET-MAD, 64 runs (174 atoms): 3,138 to 5,772 s each on 4 vCPUs (AMD EPYC, Intel Xeon).", "r²SCAN relaxation, 128 runs (174 atoms): 139 to 947 s each on 16 vCPUs (AMD EPYC, Intel Xeon).", "HSE06 single point, 4 runs (174 atoms): 534 to 1,585 s each on 16 vCPUs (AMD EPYC, Intel Xeon)."]}